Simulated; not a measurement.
{"formula": "CoNi2Ir", "space_group": "P2/m", "property": "magnetic ground state among collinear orders", "method": {"name": "r²SCAN", "program": "dft", "known_error": "On metals of V to Ni other than oxides and halides in our tests, it told rightly whether a magnet has a net moment or is an antiferromagnet in 82 of 96, made strong magnets' net moments 14% too large on average, and gave moments to 13 of 22 that have no magnetic order. Its competing phases and elements may have used any of our builds. Put on one zero, their energies agreed within 0.13 meV per atom in nine of ten, but about one magnetic run in fifty ended in another state."}, "notes": ["The moments are spins alone, and a site's is that within a sphere whose radius is about 0.4 of its atom's shortest bond.", "A label such as Ni1 counts that element's sites, in the structure's order.", "The values with spin–orbit coupling rest on a further run, with no atom moved and the spins started along c. All the others leave it out.", "Moments that are too large can reverse the polarisation's sign, as they do in iron.", "r²SCAN puts the magnetic metals Cr, Fe and Co too low in energy beside many of their compounds, so one that has been made can seem unstable, most of all where that element is among its competing phases.", "In our tests r²SCAN made most magnetic metals' net moments too large, a few by over half. A weak moment can be several times too large, and even a large one may not be real."], "caution": "Some of these results are doubtful; see the notes after them.", "structure": {"cell": {"a": 4.371, "b": 2.581, "c": 4.383, "beta": 108.24}, "sites": [["Co", "1a", 0, 0, 0], ["Ni", "1f", 0, 0.5, 0.5], ["Ni", "1g", 0.5, 0, 0.5], ["Ir", "1e", 0.5, 0.5, 0]], "relaxed_in": "r²SCAN", "starting_structure": "a calculated one from the Alexandria database"}, "values": {"magnetic_order": "ferromagnetic", "kind_of_order_is_decided_in_this_method": true, "net_moment_μB_per_formula_unit": 3.83, "magnetisation_T": 0.95, "site_moments_μB": {"Co": 1.96, "Ni1": 0.93, "Ni2": 0.67, "Ir": 0.52}, "spin_polarisation_at_fermi_level_percent": -51, "with_spin_orbit": {"sizes_of_spin_moments_μB": {"Co": 1.95, "Ni": {"from": 0.66, "to": 0.92}, "Ir": 0.51}, "net_spin_moment_μB_per_formula_unit": 3.8}, "without_it_on_the_same_k_points": {"sizes_of_spin_moments_μB": {"Co": 1.96, "Ni": {"from": 0.68, "to": 0.93}, "Ir": 0.54}, "net_spin_moment_μB_per_formula_unit": 3.86}, "list_of_orders": [{"order": "parallel spins", "energy_meV_per_magnetic_atom": 0}, {"order": "spins opposed in none of the Co–Ni1 pairs at 2.54 Å, none of the Co–Co pairs at 2.58 Å and half at 4.37 Å", "energy_meV_per_magnetic_atom": 64}, {"order": "spins opposed in half of the Co–Ni1 pairs at 2.54 Å, none of the Co–Co pairs at 2.58 Å and half at 4.37 Å (0.7 μB on Ni)", "energy_meV_per_magnetic_atom": 82}]}, "ground_state": {"method": "r²SCAN", "program": "dft", "energy_above_hull_meV_per_atom": 43}, "notes_on_the_results": {"notes": ["By their coarse meshes of k-points, the list's energies can be several meV off.", "The polarisation is averaged over about 0.1 eV, and is negative since it favours the minority spin.", "This is the lowest state found from 12 collinear starts. The list's distances and energies, per Co or Ni atom, are from rougher runs with fewer k-points, on the structure relaxed from parallel spins. With the two compared states relaxed and with the full k-points, the best other state lies 62 meV per Co or Ni atom higher. The list leaves out further states, from +86 up."]}}